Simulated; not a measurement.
{"formula": "Ti4NiZn", "space_group": "P4/mmm", "property": "relaxed structure and formation energy", "method": {"name": "r²SCAN", "program": "dft", "known_error": "On alloys and other crystals with few anions or none in our tests, it missed measured formation enthalpies by 0.05 eV per atom and volumes by 1.5% on average. Its competing phases and elements may have used one too. Put on one zero, their energies agreed within 0.13 meV per atom in nine of ten, but about one magnetic run in fifty ended in another state."}, "notes": ["A learned potential took the relaxation's first steps, and DFT finished it. No distortion of lower symmetry was looked for, except any that an order of spins or orbitals brings, so the crystal may be unstable against one.", "The hull is built from a list of measured and predicted phases of these elements, in the same method. Most of those were relaxed by a learned potential and then loosely by DFT, which in a few left the potential's cell as it was.", "In our tests the cohesive energies of 22 transition metals missed by 0.4 eV per atom on average, and a compound carries its elements' errors in proportion.", "The states at the Fermi level are averaged over about 0.1 eV.", "A label such as Ti1 counts that element's sites, in the structure's order.", "The formation energy is relative to ω-Ti (lower in r²SCAN than its usual form), ferromagnetic fcc Ni and hcp Zn.", "Our list of phases has no other structure of this formula, so none was compared."], "values": {"formation_energy_eV_per_atom": -0.237, "energy_above_hull_meV_per_atom": 0, "cohesive_energy_eV_per_atom": 4.38, "band_gap_eV": 0.0, "states_at_fermi_level_per_eV_per_atom": 0.69, "unenhanced_sommerfeld_coefficient_mJ_per_K2_per_mol_of_atoms": 1.63, "density_g_per_cm3": 5.72, "volume_Å3_per_atom": 15.25, "magnetic_order": "none", "dimensions_of_bonding": 3, "is_polar": false, "nearest_neighbours_Å": {"Ti–Ni": 2.61, "Ti–Zn": 2.75}, "neighbours": {"Ti1": "4 Zn at 2.75 Å and 8 Ti (4 at 2.80 and 4 at 2.98 Å)", "Ti2": "4 Ni at 2.61 Å and 9 Ti (4 at 2.80, 4 at 2.98 and 1 at 3.08 Å)", "Ni": "8 Ti at 2.61 Å and 4 Ni at 2.98 Å", "Zn": "8 Ti at 2.75 Å and 4 Zn at 2.98 Å [cuboctahedron]"}, "lowest_mixture_of_other_formulas": [{"formula": "Ti8NiZn3", "space_group": "P4/mmm", "share_of_atoms": 0.667, "formation_energy_eV_per_atom": -0.208, "structure_is_by_analogy": true}, {"formula": "Ti2Ni", "space_group": "Fd-3m", "share_of_atoms": 0.333, "formation_energy_eV_per_atom": -0.28, "structure_is_from": "the Materials Project"}], "energy_above_that_mixture_meV_per_atom": -5}, "structure": {"cell": {"a": 2.981, "c": 10.3}, "sites": [["Ti", "2g", 0, 0, 0.3284], ["Ti", "2h", 0.5, 0.5, 0.1495], ["Ni", "1a", 0, 0, 0], ["Zn", "1d", 0.5, 0.5, 0.5]], "relaxed_in": "r²SCAN", "before_relaxation": {"source": "a calculated one from the Open Quantum Materials Database", "space_group": "P4/mmm", "cell": {"a": 3.014, "c": 10.149}, "sites": [["Ti", "2g", 0, 0, 0.3265], ["Ti", "2h", 0.5, 0.5, 0.1511], ["Ni", "1a", 0, 0, 0], ["Zn", "1d", 0.5, 0.5, 0.5]]}}, "notes_on_the_results": {"notes": ["The relaxed crystal is itself among the listed phases, one from OQMD.", "No lower state came from starting with parallel or opposed spins."]}, "run_times": {"relaxation_and_ground_state": ["The learned potential PET-OMat, first guess at the structure, which DFT may not use (6 atoms): 8 s on 4 vCPUs (AMD EPYC).", "r²SCAN single point, 11 runs: from 7 s (6 atoms, 392 k-points, light settings) to 40 s (12 atoms, 200 k-points, spin-polarised, light settings) on 4 vCPUs (AMD EPYC), summing to 3.4 min.", "r²SCAN relaxation (6 atoms, 400 k-points, 5 steps): 15 s on 4 vCPUs (AMD EPYC).", "r²SCAN single point with band energies (6 atoms, 484 k-points, bands at 241 k-points): 16 s on 4 vCPUs (AMD EPYC).", "Together these used 16 vCPU-minutes."]}}